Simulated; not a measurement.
{"formula": "K2TeOF4", "space_group": "Cmcm", "property": "orbital make-up of the electronic states", "method": {"name": "r²SCAN, with Löwdin's projections of the states", "program": "our DFT code", "known_error": "In our tests on 61 crystals, our DFT code and VASP agreed within 0.05 eV on a centre and 1 point on a share nine times in ten, but another choice of orbitals often changes a share by 10 to 60% of itself, and typically moves a centre by 0.1 eV, or by 0.3 for an early metal's d and 0.7 for a metal's p."}, "notes": ["Our DFT code projects the states on free atoms' orbitals, made orthogonal by Löwdin's method, and our own script averages over energy, so counts and shares are approximate.", "A shell's centre is the mean energy of the middle 80% of its filled states, over all its element's atoms, and its marks are the means around their 10% and 90% points. Its count includes its share of the bonds, so a formally empty shell has one too.", "What a shell has below the lowest energy that is counted, as in the 2s bands of N, O and F, is left out, so its count can be short.", "Energies are from the valence-band top, and states are counted down to −12 eV, or −17 for K 3p and Te 5s. A shell may have gaps between its marks, so its centre is a mean and needn't be a level. Weight in a distant band can pull a mark far out, and the centre too.", "The shares of the highest filled and the lowest empty state are means over any states that are degenerate with them. Those within 0.3 eV can differ, since a flatter band nearby can outweigh that state.", "The rest of the states lies in shells that aren't named, such as most elements' outer s, or in no orbital, as between the atoms. Most metals' empty p shells aren't projected on, so their neighbours' counts and shares take in part of that weight.", "These states are calculated without spin–orbit coupling, which would split Te 5p.", "The remaining notes are on the crystal's structure and ground state.", "The gap of a halide in r²SCAN is typically 25 to 35% too narrow, by our tests."], "values": {"filled_shells": {"K 3p": {"electrons_per_atom": 6.0, "centre_eV": -10.96, "lower_mark_eV": -11.1, "upper_mark_eV": -10.8}, "Te 5s": {"electrons_per_atom": 1.4, "centre_eV": -7.1, "lower_mark_eV": -9.2, "upper_mark_eV": -0.2}, "Te 5p": {"electrons_per_atom": 1.7, "centre_eV": -3.7, "lower_mark_eV": -5.8, "upper_mark_eV": -0.2}, "O 2p": {"electrons_per_atom": 5.0, "centre_eV": -0.72, "lower_mark_eV": -3.3, "upper_mark_eV": 0.0}, "F 2p": {"electrons_per_atom": 5.7, "centre_eV": -3.01, "lower_mark_eV": -5.0, "upper_mark_eV": -1.6}}, "shares_within_0.3_eV_of_the_valence_band_top_percent": {"O 2p": 66, "F 2p": 21, "Te 5p": 6, "Te 5s": 4, "the rest": 2}, "shares_within_0.3_eV_of_the_conduction_band_bottom_percent": {"Te 5p": 58, "F 2p": 16, "O 2p": 7, "Te 5s": 1, "the rest": 17}, "shares_of_the_highest_filled_state_percent": {"O 2p": 48, "F 2p": 32, "Te 5s": 9, "Te 5p": 9, "the rest": 2}, "shares_of_the_lowest_empty_state_percent": {"Te 5p": 58, "F 2p": 16, "O 2p": 6, "Te 5s": 1, "the rest": 20}}, "structure": {"cell": {"a": 6.257, "b": 13.48, "c": 6.638}, "sites": [["K", "4c", 0, 0.0616, 0.25], ["K", "4c", 0, 0.7463, 0.25], ["Te", "4c", 0, 0.3943, 0.25], ["O", "4c", 0, 0.2612, 0.25], ["F", "16h", 0.2401, 0.3892, 0.0346]], "relaxed_in": "r²SCAN", "starting_structure": "a calculated one from the Materials Project"}, "ground_state": {"method": "r²SCAN", "program": "our DFT code", "energy_above_hull_meV_per_atom": 9, "magnetic_order": "none"}, "notes_on_the_results": {"notes": ["The highest energy at which K 3p holds most of the states is −10.74 eV, and the next band begins 1.55 eV above that."]}, "run_times": {"this_property": ["Our DFT code, r²SCAN single point with density of states (16 atoms, 100 k-points, 900-point k-mesh for the density of states): 25 s on 16 vCPUs (AMD EPYC)."]}}